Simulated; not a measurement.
{"material": "amorphous SiO₂/largely crystalline HfO₂ with an oxide layer of 50% Lu and 50% Ti", "family": "dipole layers between amorphous silica and largely crystalline hafnia", "design": {"dopant": "Lu", "codopant": "Ti", "share": 50}, "added_cations_1e14_per_cm2": {"Lu": 3.63, "Ti": 3.63}, "method": "Learned potentials made this structure. NEP89 quenched the two films, and PET-MAD relaxed them, and then, with every mass set to 25 u, melted the middle of the stack at 5000 K, held it at 3200 K for 4.5 ps, cooled it to 1400 K in 9 ps and then to 100 K, and relaxed it. r²SCAN at 500 eV (PAW, Γ point, dipole correction) then relaxed it for up to 12 steps, towards 0.12 eV/Å. Atoms tagged 0 stayed where the potentials put them, and those tagged 2 moved as one body. The undoped stacks' and crystalline oxides' values were calculated beforehand in the DFT code, with the same PAW files. A threshold shift is the vacuum step of a blank, which is the same stack with a layer of HfO₂, less this stack's.", "check_against_measurements": "This method missed its check: for six elements, differences between mean shifts were 0.32 V off, where 0.25 was allowed and predicting no change gives 0.44. That supports a large change's direction, and not its size. The other quantities are unchecked. No measured shift was compared for Lu. Measured with Ti alone, in other stacks: about +0.25 V for 1 nm of its oxide (Maeng et al., Applied Physics Letters 96, 082905, 2010).", "limits": "There is no silicon channel, gate metal or fixed charge, and the layer was put at the interface by hand. The potentials have no explicit long-range electrostatics. PET-MAD's energies favour large dipoles more than r²SCAN's do, so it probably exaggerates differences between layers. The slab's free faces can set its gap. The melt's height is fixed by an assumed volume for each oxide, which the added thickness mostly repeats.", "note": "This is one small glass. Its step scatters from glass to glass by 0.6 to 1.2 V, depending on the layer, so only the mean of many is a prediction. A state's shares are as the DFT code divides it among the atoms, and another division would give other shares.", "zero_of_the_shifts": "The blank only adds HfO₂ to HfO₂, which should shift nothing, yet its vacuum step lies 0.26 ± 0.05 V from that of the stack with no layer, for an unknown cause. So the zero of these shifts is unsure by about that much, and those from the blank were mostly more negative than the measured ones. This layer's mean shift is negative from the blank and positive from the stack with no layer, so the calculation doesn't show which way it moves a threshold.", "threshold_shift_of_all_cells_V": {"mean": -0.128, "standard_error": 0.069, "cells": 127, "mean_from_the_stack_with_no_layer": 0.135}, "r2SCAN": {"vacuum_step_hafnia_less_silica_eV": -1.456, "slab_gap_eV": 3.471, "highest_filled_state_shares": {"O": 0.94, "Si": 0.0, "Hf": 0.05, "Ti": 0.01, "Lu": 0.0}, "lowest_empty_state_shares": {"O": 0.2, "Si": 0.0, "Hf": 0.03, "Ti": 0.75, "Lu": 0.01}, "threshold_shift_V": -0.044, "largest_force_left_eV_per_angstrom": 0.063, "dopants": {"Lu": {"effective_coordination_number": 4.72, "oxygen_bond_angstrom": 2.172, "share_of_its_oxygens_on_Si": 0.58, "share_of_its_oxygens_on_Hf": 0.53}, "Ti": {"effective_coordination_number": 4.01, "oxygen_bond_angstrom": 1.841, "share_of_its_oxygens_on_Si": 0.38, "share_of_its_oxygens_on_Hf": 0.5}}, "Si_O_Si_bridges": 38, "oxygens_on_one_Si": 21, "O_O_bonds": 0}, "structure_from_the_learned_potentials": {"cell_angstrom": [10.5, 10.5, 29.0], "elements": "O Si O O O O Si O O O Si O O O Si O O Si O Si O Si O O O Si O Si Si O Si Si O O O O Si O O O O O Si O O O O O Si Si Si Si O O O O O O O O Si O O Si Si Si O O Si O Si O O Hf O Hf Hf Hf Hf O Hf O Hf Hf O O Hf O Hf O Hf O Hf O O Hf O O O Hf O Hf O O O O O O O O O O Hf O O O O O O O O O O O Hf Hf Hf O Hf O O Hf O O O O Hf O Hf O Hf O O O O O O O O O O Ti Ti O Lu O O Lu O O Ti Lu Lu Ti O O", "tags": "0101000010011010010001010111010000100011110111101101010110111110100100111122112212211212121122221111122122211221212221111222122111121211122221211111111111111111111111", "positions_angstrom": [[2.121, 7.28, 5.238], [6.421, 8.909, 9.965], [10.264, 1.556, 7.973], [2.676, 2.754, 12.157], [2.691, 8.242, 7.728], [8.355, 8.876, 6.793], [4.831, 10.38, 6.122], [0.05, 10.174, 6.013], [4.991, 8.66, 10.723], [6.27, 8.581, 8.361], [0.687, 0.964, 6.75], [3.143, 7.101, 11.714], [1.456, 2.862, 9.929], [10.127, 7.461, 5.61], [1.529, 7.099, 11.52], [0.096, 8.623, 8.025], [5.405, 4.219, 6.388], [5.478, 4.599, 9.93], [1.073, 3.748, 7.578], [0.381, 2.865, 8.733], [3.674, 9.359, 5.544], [8.291, 3.823, 10.231], [3.021, 3.514, 5.715], [10.173, 8.393, 14.688], [0.8, 4.905, 5.254], [2.566, 3.521, 13.61], [5.225, 7.393, 13.169], [4.614, 0.786, 19.048], [0.868, 6.426, 5.822], [3.358, 4.908, 13.85], [1.425, 3.586, 6.003], [3.498, 0.993, 8.345], [4.831, 1.484, 5.648], [4.603, 10.494, 7.714], [6.938, 10.39, 10.271], [6.742, 6.724, 6.631], [9.913, 8.779, 6.563], [4.023, 2.496, 7.947], [3.377, 1.198, 9.963], [4.112, 3.8, 10.297], [0.289, 9.837, 16.941], [8.488, 5.406, 10.543], [6.857, 8.356, 6.875], [7.406, 7.788, 10.649], [0.752, 5.796, 12.005], [9.484, 3.507, 9.226], [5.956, 5.568, 11.145], [1.055, 6.288, 7.441], [0.712, 0.349, 15.79], [7.399, 6.362, 11.387], [1.317, 7.613, 8.331], [2.223, 7.42, 16.574], [0.813, 2.128, 5.6], [7.96, 0.216, 13.309], [2.126, 0.716, 7.492], [0.687, 6.97, 16.931], [9.85, 1.11, 15.168], [6.137, 9.443, 5.879], [1.104, 8.369, 12.503], [1.317, 7.379, 9.92], [4.274, 8.202, 12.096], [1.53, 10.198, 14.515], [3.276, 2.363, 14.524], [5.452, 5.758, 7.002], [1.148, 8.629, 14.086], [3.242, 7.932, 6.21], [4.287, 6.706, 6.395], [5.776, 10.301, 18.231], [4.372, 2.923, 6.404], [5.309, 5.519, 8.608], [2.946, 2.689, 10.567], [8.537, 0.382, 17.459], [5.377, 2.133, 17.992], [7.5, 4.767, 16.111], [2.581, 3.363, 21.741], [4.331, 4.777, 22.226], [10.341, 3.1, 15.662], [9.611, 0.004, 19.133], [4.331, 10.024, 22.24], [6.086, 5.889, 21.946], [4.805, 6.166, 18.189], [9.58, 3.359, 21.745], [0.831, 4.774, 22.226], [2.207, 2.467, 19.75], [0.917, 4.179, 20.081], [2.581, 0.637, 21.944], [9.347, 3.532, 19.297], [4.33, 8.65, 23.712], [2.538, 8.611, 19.57], [7.827, 3.402, 23.699], [1.261, 5.351, 18.396], [3.078, 0.868, 18.413], [9.582, 2.108, 23.328], [2.58, 8.611, 21.756], [4.328, 3.405, 23.697], [0.832, 10.022, 22.24], [7.608, 9.118, 15.732], [0.171, 1.829, 19.318], [1.276, 7.067, 19.647], [9.396, 8.082, 16.491], [8.453, 3.196, 17.211], [7.833, 4.775, 22.23], [0.831, 6.209, 23.757], [6.131, 7.663, 17.916], [4.332, 0.966, 23.757], [6.078, 3.364, 21.742], [6.079, 8.612, 21.757], [4.406, 2.023, 20.172], [7.892, 9.952, 20.137], [0.832, 0.965, 23.758], [0.834, 3.403, 23.697], [4.757, 6.954, 15.912], [2.582, 7.356, 23.336], [4.592, 4.874, 19.923], [7.837, 6.208, 23.76], [9.581, 0.632, 21.949], [6.083, 0.637, 21.946], [2.69, 3.559, 18.242], [8.913, 4.116, 14.724], [9.399, 8.511, 18.513], [0.89, 9.834, 20.076], [9.582, 5.887, 21.942], [9.579, 8.608, 21.755], [4.331, 6.21, 23.756], [5.975, 3.478, 19.622], [7.83, 10.022, 22.242], [6.082, 2.113, 23.327], [9.692, 5.563, 18.923], [6.211, 8.663, 19.661], [7.55, 7.226, 20.126], [2.911, 6.041, 17.284], [2.582, 2.113, 23.326], [6.159, 4.692, 17.775], [2.58, 5.889, 21.941], [4.418, 0.204, 15.504], [8.348, 6.443, 16.379], [9.441, 7.212, 19.988], [7.832, 0.963, 23.762], [9.583, 7.355, 23.336], [0.832, 8.65, 23.712], [6.083, 7.358, 23.337], [4.304, 7.495, 19.659], [7.827, 8.649, 23.713], [0.295, 4.072, 17.257], [2.874, 8.582, 17.508], [8.023, 6.236, 12.844], [6.066, 4.878, 14.751], [6.953, 1.513, 15.676], [7.746, 2.094, 19.339], [0.986, 3.668, 14.06], [2.242, 7.72, 14.964], [4.781, 6.03, 14.328], [3.983, 0.629, 13.778], [8.484, 3.047, 11.647], [5.529, 8.975, 16.327], [6.743, 3.524, 9.734], [5.292, 1.294, 12.856], [3.524, 2.102, 16.656], [1.42, 1.711, 16.294], [7.743, 4.448, 20.168], [7.282, 1.631, 17.536], [9.559, 4.821, 12.75], [7.088, 1.252, 11.786], [8.103, 0.274, 15.023], [4.34, 9.958, 20.121], [3.712, 9.513, 12.892]]}, "structure_after_r2SCAN": {"cell_angstrom": [10.5, 10.5, 29.0], "elements": "O Si O O O O Si O O O Si O O O Si O O Si O Si O Si O O O Si O Si Si O Si Si O O O O Si O O O O O Si O O O O O Si Si Si Si O O O O O O O O Si O O Si Si Si O O Si O Si O O Hf O Hf Hf Hf Hf O Hf O Hf Hf O O Hf O Hf O Hf O Hf O O Hf O O O Hf O Hf O O O O O O O O O O Hf O O O O O O O O O O O Hf Hf Hf O Hf O O Hf O O O O Hf O Hf O Hf O O O O O O O O O O Ti Ti O Lu O O Lu O O Ti Lu Lu Ti O O", "tags": "0101000010011010010001010111010000100011110111101101010110111110100100111122112212211212121122221111122122211221212221111222122111121211122221211111111111111111111111", "positions_angstrom": [[2.121, 7.28, 5.238], [6.395, 8.884, 9.956], [10.264, 1.556, 7.973], [2.657, 2.626, 12.117], [2.691, 8.242, 7.728], [8.355, 8.876, 6.793], [4.831, 10.38, 6.122], [0.05, 10.174, 6.013], [4.952, 8.591, 10.663], [6.27, 8.581, 8.361], [0.687, 0.964, 6.75], [3.161, 6.982, 11.692], [1.453, 2.847, 9.92], [10.127, 7.461, 5.61], [1.548, 6.979, 11.467], [0.096, 8.623, 8.025], [5.405, 4.219, 6.388], [5.459, 4.584, 9.921], [1.073, 3.748, 7.578], [0.381, 2.865, 8.733], [3.674, 9.359, 5.544], [8.265, 3.824, 10.156], [3.021, 3.514, 5.715], [10.119, 8.257, 14.582], [0.8, 4.905, 5.254], [2.52, 3.393, 13.552], [5.235, 7.388, 13.142], [4.568, 0.485, 18.849], [0.868, 6.426, 5.822], [3.308, 4.783, 13.73], [1.425, 3.586, 6.003], [3.498, 0.993, 8.345], [4.831, 1.484, 5.648], [4.603, 10.494, 7.714], [6.882, 10.378, 10.228], [6.742, 6.724, 6.631], [9.913, 8.779, 6.563], [4.023, 2.496, 7.947], [3.383, 1.172, 9.956], [4.093, 3.79, 10.302], [0.254, 9.631, 16.916], [8.437, 5.406, 10.451], [6.857, 8.356, 6.875], [7.381, 7.783, 10.664], [0.794, 5.652, 11.915], [9.481, 3.526, 9.179], [5.943, 5.536, 11.154], [1.055, 6.288, 7.441], [0.668, 0.111, 15.726], [7.396, 6.34, 11.363], [1.317, 7.613, 8.331], [2.149, 7.113, 16.38], [0.813, 2.128, 5.6], [7.992, 0.008, 13.098], [2.126, 0.716, 7.492], [0.608, 6.68, 16.721], [9.82, 0.824, 15.041], [6.137, 9.443, 5.879], [1.063, 8.244, 12.405], [1.339, 7.334, 9.897], [4.261, 8.126, 12.043], [1.528, 9.972, 14.484], [3.256, 2.244, 14.451], [5.452, 5.758, 7.002], [1.106, 8.45, 13.989], [3.242, 7.932, 6.21], [4.287, 6.706, 6.395], [5.739, 10.026, 18.021], [4.372, 2.923, 6.404], [5.309, 5.519, 8.608], [2.943, 2.656, 10.539], [8.435, 0.013, 17.24], [5.318, 1.836, 17.787], [7.415, 4.458, 15.893], [2.546, 3.05, 21.524], [4.297, 4.464, 22.01], [10.247, 2.822, 15.527], [9.616, -0.312, 18.874], [4.296, 9.712, 22.024], [6.051, 5.576, 21.73], [4.762, 5.893, 17.965], [9.545, 3.047, 21.528], [0.796, 4.462, 22.01], [2.158, 2.157, 19.568], [0.878, 3.863, 19.884], [2.546, 0.324, 21.728], [9.31, 3.235, 19.046], [4.295, 8.338, 23.496], [2.505, 8.307, 19.359], [7.793, 3.089, 23.483], [1.221, 5.054, 18.22], [3.017, 0.561, 18.246], [9.547, 1.796, 23.112], [2.546, 8.298, 21.54], [4.293, 3.092, 23.481], [0.798, 9.71, 22.024], [7.52, 8.811, 15.5], [0.12, 1.526, 19.096], [1.252, 6.768, 19.438], [9.284, 7.776, 16.322], [8.397, 2.886, 16.98], [7.798, 4.462, 22.014], [0.796, 5.896, 23.541], [6.1, 7.388, 17.697], [4.297, 0.653, 23.54], [6.044, 3.052, 21.526], [6.044, 8.3, 21.54], [4.382, 1.715, 19.978], [7.874, 9.641, 19.912], [0.797, 0.652, 23.542], [0.799, 3.091, 23.481], [4.721, 6.648, 15.746], [2.547, 7.043, 23.12], [4.562, 4.583, 19.711], [7.802, 5.896, 23.544], [9.546, 0.319, 21.733], [6.049, 0.325, 21.73], [2.654, 3.285, 18.081], [8.855, 3.848, 14.543], [9.332, 8.174, 18.309], [0.857, 9.524, 19.871], [9.548, 5.574, 21.726], [9.545, 8.296, 21.539], [4.297, 5.897, 23.54], [5.934, 3.189, 19.407], [7.795, 9.71, 22.026], [6.047, 1.8, 23.111], [9.66, 5.27, 18.754], [6.198, 8.369, 19.444], [7.495, 6.904, 19.929], [2.846, 5.738, 17.068], [2.548, 1.801, 23.11], [6.076, 4.394, 17.529], [2.545, 5.576, 21.725], [4.39, 0.019, 15.359], [8.292, 6.12, 16.178], [9.381, 6.905, 19.805], [7.797, 0.651, 23.546], [9.548, 7.042, 23.12], [0.797, 8.338, 23.496], [6.048, 7.045, 23.121], [4.266, 7.205, 19.436], [7.792, 8.336, 23.497], [0.207, 3.753, 17.143], [2.827, 8.276, 17.293], [8.054, 6.173, 12.801], [6.038, 4.637, 14.476], [6.972, 1.247, 15.448], [7.695, 1.806, 19.086], [0.946, 3.514, 13.999], [2.174, 7.454, 14.781], [4.785, 5.848, 14.12], [3.969, 0.524, 13.662], [8.485, 3.036, 11.565], [5.454, 8.701, 16.097], [6.714, 3.506, 9.689], [5.306, 1.197, 12.792], [3.458, 1.862, 16.535], [1.357, 1.493, 16.182], [7.7, 4.14, 19.942], [7.205, 1.285, 17.332], [9.569, 4.722, 12.686], [7.103, 1.232, 11.728], [8.087, -0.033, 14.823], [4.318, 9.657, 19.912], [3.636, 9.436, 12.779]]}, "run_times": ["melt and quench of 2 cells with the learned potential PET-MAD, 64 runs (166 atoms): 2,174 to 5,168 s each on 4 vCPUs (AMD EPYC, Intel Xeon).", "r²SCAN relaxation, 128 runs (166 atoms): 127 to 1,199 s each on 16 vCPUs (AMD EPYC, Intel Xeon).", "HSE06 single point, 3 runs (166 atoms): 508 to 997 s each on 16 vCPUs (AMD EPYC, Intel Xeon)."]}